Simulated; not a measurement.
{"formula": "ZnF6", "space_group": "P-1", "property": "refractive index and optical absorption", "method": {"name": "r²SCAN+rVV10 by independent particles, moved to HSE06's gap, without excitons, local fields, phonons or spin–orbit coupling", "program": "dft", "known_error": "In our tests on 54 crystals with direct gaps over 1.2 eV, it missed the refractive index measured below the gap by 3% on average, while Abbe numbers were about a quarter too high, and absorption near the edge was often only half the measured."}, "notes": ["The onsets share the error of HSE06's gap. In our tests on 31 oxides and halides of Zn, Cd, Ga, In, Ge, Sn or Sb, HSE06's gap was nearly always narrower than the measured one, by 0.55 eV on average.", "Coordinates of k are in the reciprocal axes of the conventional cell.", "The remaining notes are on the crystal's structure and ground state.", "The gap of a halide in r²SCAN+rVV10 is typically 25 to 35% too narrow, by our tests."], "caution": "Some of these results are doubtful; see the notes after them.", "values": {"refractive_index_at_long_wavelengths": 1.56, "electronic_permittivity": 2.52, "refractive_index_at_589_nm": 1.6, "refractive_index_at_589_nm_by_polarisation": {"at 11° from b": 1.36, "at 19° from a": 1.39, "at 30° from c": 2.05}, "birefringence_at_long_wavelengths": 0.6, "birefringence_at_589_nm": 0.683, "abbe_number": 20, "onset_of_direct_absorption_at_1_per_μm_eV": 3.8, "onset_above_band_gap_eV": 0.1, "onset_of_direct_absorption_at_10_per_μm_eV": 4.35, "direct_absorption_at_589_nm_per_μm": 0, "efficiency_of_an_ideal_solar_cell_0.5_μm_thick_by_direct_absorption_percent": 0.3}, "structure": {"cell": {"a": 2.973, "b": 5.263, "c": 5.684, "alpha": 98.42, "beta": 95.73, "gamma": 88.01}, "sites": [["Zn", "1a", 0, 0, 0], ["F", "2i", 0.0073, 0.6518, 0.2012], ["F", "2i", 0.2021, 0.7259, 0.4423], ["F", "2i", 0.4742, 0.839, 0.812]], "relaxed_in": "r²SCAN+rVV10", "starting_structure": "a calculated one from the Alexandria database"}, "ground_state": {"method": "r²SCAN+rVV10", "program": "dft", "energy_above_hull_meV_per_atom": 125, "magnetic_order": "none"}, "notes_on_the_results": {"notes": ["Every transition is moved up by 1.95 eV, which makes the least direct gap 3.71 eV, as in HSE06. That is also its band gap, to within 0.02 eV.", "The transition across r²SCAN+rVV10's least direct gap, at the zone-boundary point k = (0, 0, 0.5), is forbidden or nearly so: its Kane energy 2|p|²/m is under 0.01 eV. No transition at that point up to 3.0 eV higher has a mean Kane energy of 1 eV.", "Some polarisation reaches 1 per μm at 3.76 eV, and at 4.45 eV all of them do, a spread of 0.69 eV. The first polarisation lies at 42° from a and the last at 15° from b, 84° apart.", "Up to 11 eV, the mean ε₂, smoothed by 0.1 eV, has peaks of 3.8 at 4.5 eV, 2.4 at 5.9 eV and 0.38 at 8.2 eV.", "The mean indices, the absorption, its onsets and the efficiency are from n and k averaged over the three principal polarisations, whose permittivities are the eigenvalues of the complex tensor. The electronic permittivity is the mean of those eigenvalues in the static limit, and so needn't be the mean index squared.", "At photon energies where a polarisation has a negative ε₁ and an ε₂ under 0.05, it reflects light and hardly absorbs it, so its k counts as zero in the absorption, the onsets and the efficiency.", "The shift exceeds the gap that it corrects, so the strength of the absorption near the edge is uncertain. Local fields would lower the index and the absorption most for light polarised perpendicular to its chains."]}, "run_times": {"this_property": ["HSE06 single point with band energies (7 atoms, 120 k-points, bands at 6 k-points): 11 s on 16 vCPUs (AMD EPYC).", "r²SCAN+rVV10 single point with independent-particle optics (7 atoms, 192 k-points, 96-point k-mesh for the optics, 48 bands, k·p interpolation between the k-points): 22 s on 4 vCPUs (AMD EPYC).", "r²SCAN+rVV10 single point with independent-particle optics (7 atoms, 192 k-points, 1 k-point for the optics, 11 empty bands): 15 s on 4 vCPUs (AMD EPYC).", "Together these used 5.4 vCPU-minutes."]}}